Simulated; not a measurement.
{"formula": "Ca2LaAg2Al7", "space_group": "R-3m", "property": "surface energy and work function", "of": {"face": "(1 0 -1 1)", "terminations": ["Ag, with 2 Al at 0.38 Å beneath it as cut", "Ca, with Al at 0.32 Å beneath it as cut"]}, "method": {"name": "r²SCAN on a slab", "program": "dft", "known_error": "In our r²SCAN tests, work functions were 0.2 eV too low on average and up to 0.7 (37 faces of 16 crystals), and five elements' mean surface energies within 21% of measurement; compounds' are untested."}, "notes": ["The surface stress is rough: in our test on one face of a metal, it went from 0.8 to 1.9 N/m with the mesh and the thickness.", "The slab's two sides differ, so its energy and stress are their means, and any pair of numbers is in the order of the terminations.", "The slab is bare and stoichiometric. A learned potential (PET-OMat) chose its cut and starting positions, from which r²SCAN relaxed it, with its middle held. A reconstruction may have been missed, and no other thickness was tried."], "structure": {"cell": {"a": 5.635, "c": 26.812}, "sites": [["Ca", "6c", 0, 0, 0.1428], ["La", "3a", 0, 0, 0], ["Ag", "6c", 0, 0, 0.3358], ["Al", "3b", 0, 0, 0.5], ["Al", "18h", 0.1635, 0.8365, 0.2508]], "relaxed_in": "r²SCAN", "starting_structure": "a calculated one from the Open Quantum Materials Database", "slab": {"atoms": 36, "thickness_A": 14.4, "surface_cell": {"a": 5.64, "b": 9.51, "gamma": 107.2}}}, "values": {"mean_surface_energy_J_per_m2": 1.07, "work_function_eV": [4.24, 3.04], "mean_tensile_surface_stress_averaged_over_directions_N_per_m": 1.3, "outer_atoms_move_out_from_slab_middle_A": [{"Ag": -0.16}, {"Ca": 0.01}]}, "ground_state": {"method": "r²SCAN", "program": "dft", "energy_above_hull_meV_per_atom": 7, "magnetic_order": "none"}, "notes_on_the_results": {"notes": ["The cut breaks 17.6 Ca–Al (3.25 to 3.32 Å), 9.8 Al–Al (2.76 to 2.87 Å), 7.8 La–Al (3.58 Å), 5.9 La–Ag (3.25 Å), 3.9 Ag–Al (2.71 to 2.78 Å), 2.0 Ag–Ag (3.26 Å) and 2.0 Ca–Ca (3.50 Å) bonds per nm², for the two new faces together.", "Another cut of this face gives 1.08 J/m²."]}, "run_times": {"this_property": ["The learned potential PET-OMat, first guess at the structure, which DFT may not use (12 atoms): 13 s on 4 vCPUs (AMD EPYC).", "The learned potential PET-OMat, screening and relaxations of candidate slabs, 3 runs (at most 112 atoms): from 46 s (1 face) to 2.6 min (12 faces) on 16 vCPUs, summing to 4.3 min.", "r²SCAN relaxation in a fixed cell, 5 runs (cell with vacuum): from 20 s (24 atoms, 49 k-points, 4 steps) to 2.9 min (72 atoms, 16 k-points, 5 steps) on 16 vCPUs, summing to 6.1 min.", "r²SCAN single point, 10 runs: from 16 s (12 atoms, 800 k-points) to 70 s (72 atoms, 30 k-points, cell with vacuum) on 16 vCPUs (AMD EPYC), summing to 6.5 min.", "Together these used 4.5 vCPU-hours.", "These runs were for 5 cuts of its faces together."]}}